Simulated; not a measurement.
{"layers_of": "tmeda", "formula": "C6H16N2", "series": "Only the coverage changes.", "abbreviations": {"tmeda": "tetramethylethylenediamine, C6H16N2"}, "face": "NiAl(110)", "about": "Part of a network of reactions for the thermal atomic layer deposition of NiAl on itself. The slab was cut from the crystal at rev-vdW-DF2's lattice (a = 2.881 Å), and is 6.2 Å thick, with its lowest 50% of atoms held and Al and Ni outermost. In rev-vdW-DF2 it had the lowest surface energy of 8 endings of 5 low-index faces that aren't polar, each in its smallest cell, at chemical potentials midway between those of the film's equilibria with its two neighbouring solids. In rev-vdW-DF2's tests of this slab with Cl, CO and an adatom, a finer k-mesh than the energies' moved an energy of adsorption by up to 0.02 eV (1.2%), a wider cell (where the site was the same) by 0.01 eV (1.1%), and more held layers by 0.04 eV (2.9%), where the percentages are of those energies' mean size.", "method": "Plane-wave PAW DFT in our DFT code. rev-vdW-DF2 made the structures and vibrations, from starts that learned potentials proposed, and r²SCAN+rVV10, optB88-vdW and RPBE are single points on those structures. optB88-vdW is close kin to rev-vdW-DF2, so their agreement shows little. RPBE has no dispersion, so it binds large fragments too weakly, to the slab and to each other. A star marks what is adsorbed. Energies are electronic, with no zero-point energy unless they say so. PET-MAD ran with D3 dispersion. The slab is Al56Ni56, with its lowest 56 atoms held, in a cell of 1.64 nm² by 25 Å, with a dipole correction. Its k-mesh is 2×2 shifted for structures and 3×3 for energies, which are extrapolated from a Gaussian smearing of 0.2 eV. Each energy had a search for lower electronic states. rev-vdW-DF2's also tested for a magnet, and the other methods have spin only where it found one. Each layer is the lowest that was found with every copy whole and touching the slab, and with no atom of the slab over about 1.8 Å from its site. It has to repeat with the cell, so an order that doesn't fit is missed. Copies may not come within bonding distance, of about 1.25 single bonds, except by metal, Si or B atoms, or as bare P. Nothing here tests a layer against breaking up, or against a compound of the film. The cell holds only a few copies, and some counts can't pack evenly in it. So where the binding jumps, and by how much, depends on the cell as well as on the ligand. ", "known_errors": ["Against 9 binding energies of H, O and small molecules on Ru, Rh and Ir, derived from measurements, the mean absolute error was 0.33 eV (29% of the mean size) in rev-vdW-DF2, 0.49 (43%) in r²SCAN+rVV10, 0.33 (29%) in optB88-vdW and 0.29 (25%) in RPBE. In rev-vdW-DF2, all of them were too strong. RPBE's error is mostly that of NH₃ and two alkanes, which it binds too weakly or not at all. In rev-vdW-DF2, 7 differences between them of over 0.2 eV (0.61 on average) were 25% off, and 100% had the right sign. So rev-vdW-DF2 missed our pass mark (0.2 eV and 25%, with differences under 50% off and 85% right in sign). Trends between faces are barely tested. No measured case had a halogen, a precursor or a large ligand, or was on Mo or a compound.", "Against the 7 densest layers seen in vacuum on Ru and Rh, the mean absolute error was 0.10 of a layer (17% of the mean size) in rev-vdW-DF2, 0.14 (23%) in r²SCAN+rVV10, 0.10 (17%) in optB88-vdW and 0.08 (14%) in RPBE. Ours end where one more molecule binds by under 30 kT, partly at assumed temperatures, and Cl's and Br's were 56% and 31% too dense in rev-vdW-DF2, though slow sticking may limit the measured ones. Against 2 measured falls of binding with coverage on Ru, the mean absolute error was 0.18 eV (41% of the mean size) in rev-vdW-DF2, 0.15 (34%) in r²SCAN+rVV10, 0.18 (40%) in optB88-vdW and 0.07 (16%) in RPBE. So rev-vdW-DF2 met our pass mark (20% in the layers, and 0.2 eV and 50% in the falls). No measured case was of a large ligand, or on Mo or a compound.", "For 42 random fragments and faces, a search twice as long from another seed differed by 0.010 eV a copy on average over 216 counts (4% of their mean change with coverage), and 0.24 at worst, where no atom of the slab had moved by over 0.8 Å. Where one had, it was 0.037 eV a copy on average over 69 counts (11% of their mean change with coverage), and 0.23 at worst.", "In 54 random cases with no spin in the narrower cells, VASP's r²SCAN+rVV10 gave the changes in a copy's mean energy with coverage within 0.011 eV of this program's on average (2.4% of their mean size), and 0.05 eV at worst."], "search": "At each count the learned potential PET-MAD began 64 to 96 relaxations, of ordered and random arrangements and of changes to the lowest. Another learned potential also ranked the lowest, with short anneals. DFT relaxed up to 4 of each count, and a lower one may exist.", "reaction": "tmeda(g) → tmeda*", "how_to_read": "A further copy's energy is the mean for those added since the row before. Structures have z from the clean slab's highest atom, and leave out H. Distances between copies leave out H.", "clean_face_in_rev-vdW-DF2": {"sides_Å": [[14.11, 0.0], [-4.7, 11.64]], "repeats_of_its_smallest_cell": 14, "work_function_eV": 4.87, "highest_atoms_Å": "Al 7.06 7.49 -2.12; Al 9.41 4.16 -2.12; Al 11.76 0.83 -2.12; Al 4.70 5.82 -2.12; Al 7.06 2.50 -2.12; Al 4.70 10.81 -2.12; Al 0.00 7.49 -2.12; Al 2.35 4.16 -2.13; Al 4.70 0.83 -2.12; Al 2.35 9.15 -2.12; Al 11.76 5.82 -2.13; Al 0.00 2.50 -2.12; Al -2.35 10.81 -2.12; Al 9.41 9.15 -2.12; Ni 7.05 9.98 -2.16; Ni 9.41 6.65 -2.16; Ni 11.76 3.33 -2.16; Ni 4.70 8.32 -2.16; Ni 7.05 4.99 -2.16; Ni 9.41 1.67 -2.16; Ni 0.00 9.98 -2.16; Ni 2.35 6.65 -2.15; Ni 4.70 3.33 -2.16; Ni 7.05 0.00 -2.16; Ni -2.35 8.32 -2.16; Ni 0.00 4.99 -2.16; Ni 2.35 1.66 -2.16; Ni 14.11 0.00 -2.16; Al 5.88 9.15 0.00; Al 8.23 5.82 0.00; Al 10.58 2.50 0.00; Al 3.53 7.49 0.00; Al 5.88 4.16 0.00; Al 8.23 0.83 0.00; Al -1.18 9.15 0.00; Al 1.17 5.82 0.00; Al 3.53 2.50 0.00; Al 1.17 10.81 0.00; Al 10.58 7.49 0.00; Al -1.18 4.16 0.00; Al 1.17 0.83 0.00; Al 8.23 10.81 0.00; Ni 8.23 8.32 -0.20; Ni 10.58 4.99 -0.20; Ni 12.93 1.66 -0.20; Ni 5.88 6.65 -0.20; Ni 8.23 3.33 -0.20; Ni 10.58 0.00 -0.20; Ni 1.18 8.32 -0.20; Ni 3.52 4.99 -0.20; Ni 5.88 1.67 -0.20; Ni 3.53 9.98 -0.20; Ni -1.18 6.66 -0.20; Ni 1.17 3.33 -0.20; Ni 3.53 0.00 -0.20; Ni -3.53 9.98 -0.20"}, "layers": [{"copies": 1, "per_nm²": 0.6, "each_further_copy_eV": {"rev-vdW-DF2": -1.54, "r²SCAN+rVV10": -1.65, "optB88-vdW": -1.66, "RPBE": 0.0, "range": "1.66 eV, 137% of their mean size (0.12 eV without RPBE)", "signs": "too near zero to tell"}, "in_rev-vdW-DF2": {"copies_by_their_bonds": {"N to 1 Al (×2)": 1}, "bonds_to_the_slab_Å": {"N–Al": "2.28"}, "mean_bader_charge_e": -0.18, "work_function_eV": 3.6, "largest_move_of_a_slab_atom_Å": 0.3, "structure_Å": "C 2.58 5.83 3.03; N 1.18 6.00 2.57; C 0.37 4.94 3.20; C 0.75 7.38 2.96; C -0.76 7.59 2.96; N -1.19 8.96 2.57; C -0.38 10.02 3.20; C -2.59 9.13 3.02"}}, {"copies": 2, "per_nm²": 1.2, "each_further_copy_eV": {"rev-vdW-DF2": -1.23, "r²SCAN+rVV10": -1.32, "optB88-vdW": -1.39, "RPBE": 0.48, "range": "1.87 eV, 169% of their mean size (0.16 eV without RPBE)", "signs": "differ, but only by RPBE's"}, "mean_of_all_copies_eV": {"rev-vdW-DF2": -1.38, "r²SCAN+rVV10": -1.48, "optB88-vdW": -1.52, "RPBE": 0.24}, "in_rev-vdW-DF2": {"copies_by_their_bonds": {"N to 1 Al (×2)": 2}, "bonds_to_the_slab_Å": {"N–Al": "2.34 to 2.36"}, "to_the_nearest_other_copy_Å": "3.75", "mean_bader_charge_e": -0.21, "work_function_eV": 2.87, "largest_move_of_a_slab_atom_Å": 0.26, "structure_Å": "C 4.57 9.29 3.04; N 5.96 9.06 2.58; C 6.81 10.11 3.18; C 6.36 7.68 2.97; C 7.87 7.45 2.96; N 8.28 6.07 2.60; C 7.46 5.03 3.25; C 9.68 5.88 3.03; C -0.27 5.76 3.03; N 1.13 5.57 2.60; C 1.95 6.61 3.25; C 1.54 4.19 2.96; C 3.05 3.96 2.97; N 3.45 2.58 2.58; C 2.60 1.53 3.18; C 4.83 2.35 3.04"}}, {"copies": 3, "per_nm²": 1.8, "each_further_copy_eV": {"rev-vdW-DF2": -0.6, "r²SCAN+rVV10": -0.62, "optB88-vdW": -0.85, "RPBE": 0.67, "range": "1.52 eV, 222% of their mean size (0.25 eV without RPBE)", "signs": "differ, but only by RPBE's"}, "mean_of_all_copies_eV": {"rev-vdW-DF2": -1.12, "r²SCAN+rVV10": -1.19, "optB88-vdW": -1.3, "RPBE": 0.38}, "in_rev-vdW-DF2": {"copies_by_their_bonds": {"N to 1 Al": 2, "N to 1 Al (×2)": 1}, "bonds_to_the_slab_Å": {"N–Al": "2.34 to 2.37"}, "to_the_nearest_other_copy_Å": "3.48 to 3.71", "mean_bader_charge_e": -0.17, "work_function_eV": 2.89, "largest_move_of_a_slab_atom_Å": 0.32, "structure_Å": "C 1.10 9.27 3.11; N 1.06 10.68 2.66; C -0.24 11.25 3.02; C 2.11 11.49 3.33; C 3.49 10.84 3.39; N 4.53 11.81 3.72; C 5.84 11.17 3.63; C 4.35 12.42 5.02; C 11.08 8.80 3.03; N 10.73 7.44 2.60; C 9.45 7.08 3.22; C 11.85 6.54 2.98; C 11.49 5.06 2.95; N 12.63 4.16 2.59; C 13.89 4.53 3.25; C 12.27 2.79 3.01; C 5.06 3.43 3.26; N 6.08 4.29 2.65; C 7.41 3.75 3.00; C 6.02 5.71 3.13; C 4.62 6.27 3.35; N 4.08 5.96 4.68; C 2.63 5.93 4.68; C 4.59 6.88 5.69"}}, {"copies": 4, "per_nm²": 2.4, "each_further_copy_eV": {"rev-vdW-DF2": -0.66, "r²SCAN+rVV10": -0.68, "optB88-vdW": -0.95, "RPBE": 0.52, "range": "1.47 eV, 209% of their mean size (0.29 eV without RPBE)", "signs": "differ, but only by RPBE's"}, "mean_of_all_copies_eV": {"rev-vdW-DF2": -1.01, "r²SCAN+rVV10": -1.07, "optB88-vdW": -1.21, "RPBE": 0.42}, "in_rev-vdW-DF2": {"copies_by_their_bonds": {"N to 1 Al": 4}, "bonds_to_the_slab_Å": {"N–Al": "2.32 to 2.48"}, "to_the_nearest_other_copy_Å": "3.26 to 3.63", "mean_bader_charge_e": -0.13, "work_function_eV": 2.82, "largest_move_of_a_slab_atom_Å": 0.32, "structure_Å": "C 10.21 -0.09 5.80; N 10.30 -0.53 4.42; C 11.43 -1.45 4.27; C 10.42 0.57 3.46; C 9.28 1.57 3.41; N 8.01 1.15 2.77; C 7.43 -0.06 3.39; C 7.05 2.25 2.96; C 11.47 4.66 5.74; N 12.18 5.25 4.62; C 13.50 4.66 4.49; C 11.43 5.10 3.37; C 10.27 6.08 3.24; N 10.61 7.42 2.67; C 11.91 7.91 3.16; C 9.55 8.36 3.08; C 4.06 1.05 5.30; N 2.64 0.77 5.47; C 2.35 0.43 6.85; C 2.18 -0.29 4.57; C 2.21 0.03 3.08; N 1.32 1.10 2.57; C -0.06 0.94 3.07; C 1.81 2.44 2.94; C 4.99 5.05 5.76; N 5.45 5.83 4.62; C 6.90 5.86 4.55; C 4.85 5.40 3.36; C 3.44 5.93 3.15; N 3.35 7.33 2.62; C 4.38 8.22 3.15; C 2.02 7.86 3.00"}}], "denser_layers": "With 5 copies PET-MAD's relaxations left no such layer: a copy rose out of contact with the slab (22 starts); two copies came within bonding distance (10 starts). DFT didn't try that count. So the last row is where the search ended, and a real layer may saturate before or after it.", "whether_the_methods_agree_on_further_copies": {"margin_eV": 0.05, "on_each_member's_sign": {"agree": 0, "disagree": 3, "too_close_to_tell": 1}, "on_each_pair's_order": {"agree": 5, "disagree": 0, "too_close_to_tell": 1}}, "run_times": ["a search for a fragment's layers with the learned potential PET-MAD (256 atoms): 3,865 s on 16 vCPUs (AMD EPYC).", "anneals by molecular dynamics, and relaxations with a learned potential, and not DFT, 4 runs (136 to 208 atoms): 111 to 165 s each on one shared H100.", "relaxations with a learned potential, and not DFT, 4 runs (136 to 208 atoms): 1 to 3 s each on one shared H100.", "rev-vdW-DF2 relaxation of a slab in our DFT code, 16 runs (112 to 208 atoms): 39 to 639 s each on 16 vCPUs (AMD EPYC).", "rev-vdW-DF2 single point on a slab in our DFT code, with a search for lower electronic states, 5 runs (112 to 184 atoms): 30 to 608 s each on 16 vCPUs (AMD EPYC).", "r²SCAN+rVV10 single point on a slab in our DFT code, with a search for lower electronic states, 4 runs (112 to 184 atoms): 181 to 322 s each on 16 vCPUs (AMD EPYC).", "optB88-vdW single point on a slab in our DFT code, with a search for lower electronic states, 4 runs (112 to 184 atoms): 49 to 143 s each on 16 vCPUs (AMD EPYC).", "RPBE single point on a slab in our DFT code, with a search for lower electronic states, 4 runs (112 to 184 atoms): 39 to 88 s each on 16 vCPUs (AMD EPYC).", "rev-vdW-DF2 single point on a slab in our DFT code, with a search for lower electronic states (208 atoms): 335 s on 32 vCPUs (AMD EPYC).", "r²SCAN+rVV10 single point on a slab in our DFT code, with a search for lower electronic states (208 atoms): 199 s on 32 vCPUs (AMD EPYC).", "optB88-vdW single point on a slab in our DFT code, with a search for lower electronic states (208 atoms): 84 s on 32 vCPUs (AMD EPYC).", "RPBE single point on a slab in our DFT code, with a search for lower electronic states (208 atoms): 50 s on 32 vCPUs (AMD EPYC)."]}